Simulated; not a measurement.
{"formula": "BiPd2O4", "space_group": "P-1", "property": "surface energy and work function", "of": {"face": "(0 0 1)", "terminations": ["Pd, with BiO at 0.82 Å beneath it as cut", "BiO, with O at 0.60 Å beneath it as cut"]}, "method": {"name": "r²SCAN on a slab", "program": "dft", "known_error": "In our r²SCAN tests, work functions were 0.2 eV too low on average and up to 0.7 (37 faces of 16 crystals), and five elements' mean surface energies within 21% of measurement; compounds' are untested."}, "notes": ["Those differ slightly, which adds to the error of any difference between the runs, and can by itself fail a check.", "The slab was started in the crystal's magnetic order, and no other was tried at the face.", "The surface stress is rough: in our test on one face of a metal, it went from 0.8 to 1.9 N/m with the mesh and the thickness.", "The cut breaks 6.2 Bi–O (2.56 Å) and 6.2 Pd–O (1.97 to 2.05 Å) bonds per nm², besides 6.2 Bi–O (2.75 Å) contacts, for the two new faces together.", "The slab's two sides differ, so its energy and stress are their means, and any pair of numbers is in the order of the terminations.", "The slab is bare and stoichiometric. A learned potential (PET-OMat) chose its cut and starting positions, from which r²SCAN relaxed it, with its middle held. A reconstruction may have been missed, and no other thickness was tried.", "The values leave out spin–orbit coupling."], "structure": {"cell": {"a": 5.735, "b": 6.07, "c": 6.44, "alpha": 114.6, "beta": 95.96, "gamma": 111.5}, "sites": [["Bi", "2i", 0.3594, 0.7409, 0.6488], ["Pd", "1a", 0, 0, 0], ["Pd", "1b", 0, 0, 0.5], ["Pd", "1c", 0, 0.5, 0], ["Pd", "1e", 0.5, 0.5, 0], ["O", "2i", 0.0172, 0.3676, 0.2445], ["O", "2i", 0.141, 0.8962, 0.2273], ["O", "2i", 0.3355, 0.3615, 0.6462], ["O", "2i", 0.3746, 0.1456, 0.9916]], "relaxed_in": "r²SCAN", "starting_structure": "a calculated one from the Materials Project", "slab": {"atoms": 28, "thickness_A": 11.2, "surface_cell": {"a": 5.73, "b": 6.07, "gamma": 111.5}}}, "values": {"mean_surface_energy_J_per_m2": 1.16, "work_function_eV": [3.65, 5.43], "mean_tensile_surface_stress_averaged_over_directions_N_per_m": 1.3, "outer_atoms_move_out_from_slab_middle_A": [{"Pd": -0.03}, {"Bi": -0.1, "O": -0.1}]}, "ground_state": {"method": "r²SCAN", "program": "dft", "energy_above_hull_meV_per_atom": 0, "magnetic_order": "none"}, "notes_on_the_results": {"notes": ["Another cut of this face gives 1.1 J/m²."]}, "run_times": {"this_property": ["The learned potential PET-OMat, first guess at the structure, which DFT may not use (14 atoms): 13 s on 4 vCPUs (AMD EPYC).", "The learned potential PET-OMat, screening and relaxations of candidate slabs, 4 runs (at most 96 atoms): from 70 s (1 face) to 6.0 min (12 faces) on 16 vCPUs, summing to 11 min.", "r²SCAN relaxation in a fixed cell, 4 runs (spin-polarised, cell with vacuum): from 2.8 min (28 atoms, 42 k-points, 6 steps) to 5.1 min (28 atoms, 42 k-points, 10 steps) on 16 vCPUs (AMD EPYC), summing to 16 min.", "r²SCAN single point, 11 runs (spin-polarised): from 2.2 min (14 atoms, 1,040 k-points) to 5.5 min (42 atoms, 81 k-points, cell with vacuum) on 16 vCPUs (AMD EPYC), summing to 36 min.", "r²SCAN single point with band energies (42 atoms, 81 k-points, bands at 20 k-points, spin-polarised, cell with vacuum): 6.2 min on 16 vCPUs (AMD EPYC).", "r²SCAN single point (56 atoms, 45 k-points, spin-polarised, cell with vacuum): 11 min on 16 vCPUs (AMD EPYC).", "Together these used 21 vCPU-hours.", "These runs were for 4 cuts of its faces together."]}}